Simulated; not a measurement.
{"formula": "AuF2", "space_group": "Cmce", "property": "refractive index and optical absorption", "method": {"name": "r²SCAN+rVV10 by independent particles, moved to HSE06's gap, without excitons, local fields, phonons or spin–orbit coupling", "program": "dft", "known_error": "We have no test on magnets, and in our tests on 54 other crystals with direct gaps over 1.2 eV, it missed the refractive index measured below the gap by 3% on average."}, "notes": ["Spin–orbit coupling, which is left out, narrows the band gap by an estimated 0.12 eV, and may move the onsets by as much.", "The onsets share the error of HSE06's gap. We have no test on such magnets, and in our tests on 44 magnetic insulators of 3d metals HSE06 missed the measured gap by 0.7 eV on average.", "Coordinates of k are in the reciprocal axes of the conventional cell.", "The remaining notes are on the crystal's structure and ground state.", "Without a U, the gap in r²SCAN+rVV10 of a compound with moments on an open d shell can be several times too narrow.", "With spin–orbit coupling a gap in r²SCAN+rVV10 is usually too narrow, so it needn't be nearer the real one than the gap without.", "r²SCAN+rVV10 can choose the wrong magnetic order, or give one to a crystal that really has none."], "caution": "Some of these results are doubtful; see the notes after them.", "values": {"refractive_index_at_long_wavelengths": 2.32, "electronic_permittivity": 5.37, "refractive_index_at_589_nm": 2.9, "refractive_index_at_589_nm_by_polarisation": {"along a": 3.49, "along b": 1.79, "along c": 3.12}, "birefringence_at_long_wavelengths": 0.918, "birefringence_at_589_nm": 1.698, "abbe_number": null, "onset_of_direct_absorption_at_1_per_μm_eV": 2.5, "onset_above_band_gap_eV": 0.28, "onset_of_direct_absorption_at_10_per_μm_eV": 2.51, "direct_absorption_at_589_nm_per_μm": 0, "efficiency_of_an_ideal_solar_cell_0.5_μm_thick_by_direct_absorption_percent": 11.0}, "structure": {"cell": {"a": 5.908, "b": 5.921, "c": 5.088}, "sites": [["Au", "4a", 0, 0, 0], ["F", "8e", 0.25, 0.1309, 0.25]], "relaxed_in": "r²SCAN+rVV10", "starting_structure": "a guess, made by putting other elements into another crystal's structure, and relaxing or resizing it with learned potentials"}, "ground_state": {"method": "r²SCAN+rVV10", "program": "dft", "energy_above_hull_meV_per_atom": 71, "magnetic_order": "antiferromagnetic"}, "notes_on_the_results": {"notes": ["Every transition is moved up by 1.51 eV, which makes the least direct gap 2.50 eV, as in HSE06. The band gap in HSE06 is 2.22 eV, and without phonons nothing is absorbed between the two.", "The transition across r²SCAN+rVV10's least direct gap, at the zone-boundary point k = (0.5, 0.5, 0.5), is forbidden or nearly so: its Kane energy 2|p|²/m is under 0.01 eV. No transition at that point up to 3.0 eV higher has a mean Kane energy of 1 eV. But absorption is strong just above that gap, so the transition across the least direct gap doesn't describe the edge.", "The polarisations' onsets lie close together: their spread, from where one reaches 1 per μm to where all do, is 0.02 eV.", "Up to 9 eV, the mean ε₂, smoothed by 0.1 eV, has peaks of 19 at 2.7 eV, 4.5 at 4.6 eV and 2.4 at 7.8 eV.", "The mean index rises by 2.0687 from 656 to 486 nm, for an Abbe number of 0.9, which doesn't count, since the crystal absorbs at or near those wavelengths.", "Sunlight (AM1.5G) offers 10.3 mA/cm² above the band gap of 2.22 eV, of which a film 500 nm thick on a mirror, with no reflection at its front, absorbs 6.3 by direct transitions. With only the radiative loss of a perfect absorber with that gap, a film's efficiency would be 11.0%. That is as uncertain as the absorption near the edge.", "The shift exceeds the gap that it corrects, so the strength of the absorption near the edge is uncertain. Where that absorption is strong, the index is uncertain too, even at long wavelengths. In a magnet one shift for all transitions is crude, and those within an ion's own shell, which colour many such crystals, are missing. Local fields would lower the index and the absorption most for light polarised perpendicular to its layers. In our tests on four layered semiconductors, that index less the one within the layers was 0.2 to 0.6 too high, so a large birefringence may be half the real one, and a small one many times too small or of the wrong sign. If p, d or f levels of Au form a band edge, spin–orbit coupling mixes them, which can brighten a weak or forbidden transition, though not one that parity forbids.", "The remaining notes are on the crystal's structure and ground state.", "The crystal's relaxation moved far from the starting structure."]}, "run_times": {"this_property": ["HSE06 single point with band energies (6 atoms, 72 k-points, bands at 4 k-points, spin-polarised): 14 s on 16 vCPUs (Intel Xeon).", "r²SCAN+rVV10 single point with independent-particle optics (6 atoms, 500 k-points, 53 bands, k·p interpolation between the k-points, spin-polarised): 46 s on 16 vCPUs (Intel Xeon).", "r²SCAN+rVV10 single point with independent-particle optics (6 atoms, 500 k-points, 1 k-point for the optics, 9 empty bands, spin-polarised): 16 s on 16 vCPUs (Intel Xeon).", "Together these used 20 vCPU-minutes."]}}